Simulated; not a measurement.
{"formula": "Hf2AuAl", "space_group": "P4/mmm", "property": "electric field gradients and quadrupole couplings", "method": {"name": "r²SCAN", "program": "dft", "known_error": "These runs use's own PAW data, which differ from the ground state's."}, "notes": ["The gradients are for atoms at rest. Vzz is the tensor's principal value of largest size. A coupling is the size of eQVzz/h, for the isotope's tabulated quadrupole moment Q (Stone, IAEA, INDC(NDS)-0833, 2021).", "Spin–orbit coupling is left out, which can move the gradients at and beside Hf and Au. In our tests it moved some heavy elements' by next to nothing, and Bi's in Bi₂Se₃ by over half."], "caution": "Some of these results are doubtful; see the notes after them.", "values": {"sites": {"Hf": {"Vzz_1e21_V_per_m2": 8.64, "asymmetry": 0.0, "isotope": "177Hf", "quadrupole_coupling_size_MHz": 704, "highest_NQR_line_MHz": 151}, "Au": {"Vzz_1e21_V_per_m2": -17.7, "asymmetry": 0.0, "Vzz_axis": "along c", "isotope": "197Au", "quadrupole_coupling_size_MHz": 234, "highest_NQR_line_MHz": 117}, "Al": {"Vzz_1e21_V_per_m2": -2.73, "asymmetry": 0.0, "isotope": "27Al", "quadrupole_coupling_size_MHz": 9.68, "highest_NQR_line_MHz": 2.9}}}, "structure": {"cell": {"a": 3.039, "c": 8.125}, "sites": [["Hf", "2g", 0, 0, 0.251], ["Au", "1c", 0.5, 0.5, 0], ["Al", "1d", 0.5, 0.5, 0.5]], "relaxed_in": "r²SCAN", "starting_structure": "a calculated one from the Alexandria database"}, "ground_state": {"method": "r²SCAN", "program": "dft", "energy_above_hull_meV_per_atom": 96, "magnetic_order": "none"}, "notes_on_the_results": {"notes": ["By Löwdin's projections in the DFT code, Au's d orbitals hold 9.53 electrons, and dxy + dx²−y² − (dxz + dyz)/2 − dz² is +0.05, with z along the axis of Vzz. These counts move charge from anions to cations, so they compare only between sites with like neighbours, and to about 0.03 electron. A positive imbalance makes Vzz more positive, but uneven p orbitals, which aren't counted, often outweigh it.", "The gradient at Au is less sure than the known error says. Those of linear gold(I) were 11 to 38% too small, and those of square-planar gold(III) up to 1.9 mm/s off, most of all where the measured one is near zero.", "At Hf and Al, a coarser mesh of k-points may change the gradient by up to a quarter, or by 0.04 × 10²¹ V/m² where it is small."]}, "run_times": {"this_property": ["r²SCAN single point with electric field gradients (4 atoms, 13,520 k-points): 3.8 min on 4 vCPUs (Intel Xeon).", "r²SCAN single point with electric field gradients on a coarser k-mesh as a check (4 atoms, 5,054 k-points): 19 s on 4 vCPUs (Intel Xeon).", "r²SCAN single point (4 atoms, 2,890 k-points): 29 s on 4 vCPUs (Intel Xeon).", "Together these used 18 vCPU-minutes."]}}